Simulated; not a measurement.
{"formula": "AgGaS2", "space_group": "I-42d", "property": "the electronic and static permittivities, Born charges and optical vibrations at Γ", "method": {"name": "the dielectric response, starting from the crystal as relaxed in B3LYP", "program": "our DFT code", "run_in": "B3LYP", "by_quantity": ["birefringence: B3LYP, of the electrons alone, at long wavelengths; in size", "refractive index: B3LYP, of the electrons alone, at long wavelengths"], "in_general": "Perturbation theory gives the electronic permittivity and, except in most magnets, the Born charges. Where it can't take the ground state's functional, another stands in. Harmonic vibrations give the ions' part. Against measurements, r²SCAN's electronic permittivity was typically 5% off (HSE06's 2%), at worst 31% high or 66% low, and the top frequency 3%. Across 120 crystals, r²SCAN's static permittivity was typically 4% off below 20, and 21% above. Our DFT code gives the electrons' response and force constants. A repeat uses VASP. Our own scripts take slopes where runs give only forces or Berry phases, impose symmetry and sum rules, find the modes, and apply Gonze and Lee's formulas.", "caveats": ["Our DFT code calculated the response to a field and the vibrations at Γ by perturbation theory in B3LYP, for the relaxed crystal. The force constants come from a coarser k-mesh than usual, and are corrected by the change that r²SCAN shows between the two. The field's k-mesh was a little too coarse. So the response is corrected by two thirds of the change that r²SCAN shows from that mesh to a converged one, since HSE06's electronic permittivity changed by about that share in our tests."]}, "values": {"electronic_permittivity": 5.79, "static_permittivity": 9.3, "refractive_index": 2.406, "birefringence": 0.041, "lowest_optical_vibration_at_Γ_in_cm⁻¹": 44, "highest_vibration_at_Γ_without_the_longitudinal_shift_in_cm⁻¹": 342, "highest_vibration_at_Γ_with_the_longitudinal_shift_in_cm⁻¹": 374}, "structure": {"cell": {"a": 5.863, "c": 10.644}, "sites": [["Ag", "4a", 0, 0, 0], ["Ga", "4b", 0, 0, 0.5], ["S", "8d", 0.2936, 0.25, 0.125]], "relaxed_in": "B3LYP", "starting_structure": "a measured one from the Crystallography Open Database"}, "notes_on_the_results": {"notes": ["Our DFT code calculated the response to a field and the vibrations at Γ by perturbation theory in B3LYP, for the relaxed crystal. The force constants come from a coarser k-mesh than usual, and are corrected by the change that r²SCAN shows between the two. The field's k-mesh was a little too coarse. So the response is corrected by two thirds of the change that r²SCAN shows from that mesh to a converged one, since HSE06's electronic permittivity changed by about that share in our tests. Uncorrected, its mean is 5.68.", "Electronic permittivity ε∞, with the ions held: 5.85 in the plane of a and b and 5.66 along c, with a mean of 5.79. Well below the gap and above the vibrations, the mean gives a refractive index of 2.406, and the birefringence is 0.041, with the lower index for a field along c.", "Born charges in e, as means over directions: Ag +1.21 (principal values +1.01, +1.31 and +1.31), Ga +2.83, S −2.02 (principal values −2.83, −1.81 and −1.42).", "Static permittivity, with the ions free and the cell held: 9.24 in the plane of a and b and 9.27 along c, with a mean of 9.25. Of the 3.46 that the ions add to the mean, 1.10 comes from the vibration at 297 cm⁻¹ (kinetic energy 58% S and 42% Ga), 0.82 from that at 197 cm⁻¹ (79% S and 16% Ga) and 0.38 from that at 202 cm⁻¹ (87% S and 10% Ag). The lowest vibration that adds 0.1 or more is at 92 cm⁻¹ (48% Ag, 38% Ga and 14% S), and adds 0.30. The polar vibrations' mean frequency, weighted by what each adds and taken over inverse squares, is 191 cm⁻¹. That leaves out those under 92 cm⁻¹, which together add only 0.04.", "Optical vibrations at Γ, without the longitudinal shift, in cm⁻¹: 44* (×2), 57, 64*, 92* (×2), 154* (×2), 189, 197*, 202* (×2), 229, 273, 297* (×2), 309, 336*, 337* (×2), 342. Those marked * are infrared-active. The lowest one's kinetic energy is 85% Ag and 11% S, and the highest one's 100% S. With the field that a long polar wave brings, the highest frequency in any direction is 374 cm⁻¹, and that vibration's kinetic energy is 76% S and 24% Ga."]}, "run_times": {"this_calculation": ["Our DFT code, B3LYP DFPT Γ-point phonons with their ground state (8 atoms, 32 k-points): 5.6 min on 16 vCPUs (Intel Xeon).", "Our DFT code, r²SCAN DFPT Γ-point phonons with their ground state (8 atoms, 32 k-points): 4.7 min on 4 vCPUs (Intel Xeon).", "Our DFT code, r²SCAN DFPT Γ-point phonons with their ground state (8 atoms, 147 k-points): 2.1 min on 16 vCPUs (Intel Xeon).", "Our DFT code, B3LYP single point (8 atoms, 75 k-points): 30 s on 16 vCPUs (Intel Xeon).", "Our DFT code, B3LYP DFPT permittivity and Born charges with their ground state (8 atoms, 75 k-points): 3.9 min on 32 vCPUs (Intel Xeon).", "Our DFT code, r²SCAN DFPT permittivity and Born charges with their ground state (8 atoms, 75 k-points): 6.2 min on 4 vCPUs (Intel Xeon).", "Our DFT code, r²SCAN DFPT permittivity and Born charges with their ground state (8 atoms, 147 k-points, 864-point k-mesh for the field's response in a reduced basis): 6.5 min on 16 vCPUs (Intel Xeon).", "Together these used 6.7 vCPU-hours."]}}